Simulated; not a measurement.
{"reaction": "Ti(C5Me5)(OMe)3 + H2O → Ti(OH)(OMe)3 + C5Me5H", "what": "Exchange of C5Me5 in trimethoxo(pentamethylcyclopentadienyl)titanium with H2O, in the gas", "ligands": {"C5Me5": "pentamethylcyclopentadienyl", "OMe": "methoxo", "OH": "hydroxo"}, "about": "Each species is calculated as one uncharged molecule in vacuum, in its lowest form found, whatever its form in a real solid, liquid or vapour. Molecules are chosen to fill series, and some have never been made.", "series": ["Exchange of X in Ti(OMe)3X with H2O, in the gas", "Exchange of C5Me5 in Ti(C5Me5)(OMe)3 with a co-reactant, in the gas"], "method": {"program": "The DFT code, in Gaussian basis sets, with all electrons and scalar relativity (X2C).", "structures": "Shapes, conformers and spins were searched with the learned potential OrbMol-v2. The lowest few of each spin were then relaxed in PBE0-D3(BJ), which also gave the harmonic vibrations. That used x2c-TZVPPall on C and H, and the energies' basis on other atoms.", "energies": "Single points on those structures, each with a search for lower electronic states, in x2c-TZVPPall (quadruple zeta from K on) with added diffuse functions, and with no counterpoise correction. Open shells are unrestricted, and so is a singlet where that lowers it. Each species has the spin that is lowest in ωB97M-V, which is the main method. ωB97M(2) is a double hybrid.", "CCSD(T)": "On restricted Hartree–Fock orbitals, in x2c-TZVPPall, plus MP2's change on going to x2c-QZVPPall with added diffuse functions. Hf to Hg instead have cc-pwCVTZ-PP and cc-pwCVQZ-PP, with core potentials. The valence is correlated, with any shells just under it, and the rest is frozen. It isn't extrapolated to a complete basis.", "thermal_terms": "An ideal gas at 1 bar, of rigid rotors with PBE0-D3(BJ)'s unscaled harmonic vibrations. The entropy of modes under about 100 cm⁻¹ is damped by Grimme's formula. Only one conformer counts, so entropies and free energies of floppy molecules are rough. All the methods share these terms, and the spin–orbit shift.", "charges_and_bond_orders": "Intrinsic charges and spin populations come from the DFT code's own form of intrinsic atomic orbitals, and bond orders are Wiberg–Mayer indices in similar orbitals.", "spin_orbit_coupling": "Only degenerate radicals' first-order lowering is counted, from their PBE0 orbitals, or for a free atom from the DFT code's built-in PBE atom."}, "check_against_measurements": "This reaction counts as unchecked, as the check had too few cases like it. On 30 measured exchange enthalpies (nearly all the mean, per ligand, of replacing all of a centre's halides, methyls or hydrides with HF or water), ωB97M-V is off by a mean of 5 kJ/mol (11%), and passes the marks that were set beforehand.", "check_of_the_search": "Of 139 random reactions that were searched again, with 2.5 times the effort and other random starts, 0 of 263 species and 2 of 32 saddles came out over 4 kJ/mol lower. The largest fall in a barrier was 41 kJ/mol (13%). The reaction enthalpies moved by a mean of 0.1 kJ/mol (0.04%). That leaves out 1 whose repeat hadn't ended.", "products_less_reactants": {"enthalpy_at_298_K_kJ_per_mol": {"ωB97M-V": 19.3, "PBE0-D3(BJ)": 19.8, "r²SCAN-D4": 13.9, "ωB97M(2)": 32.7, "CCSD(T)": 33.0}, "agreement": "The 5 values agree on its sign. They span 19 kJ/mol, or 99% of ωB97M-V's.", "its_parts_kJ_per_mol": {"ωB97M-V electronic energy": 21.3, "spin–orbit shift": 0.0, "PBE0-D3(BJ) zero-point energy": 0.4, "heating to 298 K": -2.4}, "PBE0-D3(BJ)_entropy_at_298_K_J_per_mol_K": 69, "ωB97M-V_Gibbs_energy_at_1_bar_kJ_per_mol": {"298 K": -1, "500 K": -14, "700 K": -27}, "D3(BJ)_dispersion's_part_of_PBE0's_value_kJ_per_mol": 33.6}, "barrier": {"path": "One step, in the reactant's spin, in which one molecule of the co-reactant binds to the centre, and passes a hydrogen to the leaving ligand's donor atom. No other mechanism was searched, and one may be faster. Any complex of the two reactants isn't calculated here. Where a Lewis acid meets a base such as NH3 or H2O, the barrier from their complex can be higher by 100 kJ/mol or more.", "search": "It's the lowest found in 40 tries with the learned potential OrbMol-v2, refined in PBE0-D3(BJ). Only the potential's own saddle, which lies close by, was followed downhill to both sides.", "check_against_measurements": "This kind of step is unchecked, as the check had no such case. A check on 9 measured activation energies (of β-hydride elimination from alkyls of B, Al and Ga, and of the decay of SiH4, Si2H6 and GeH4) missed its marks, as only 5 gave a saddle in PBE0. With ωB97M-V added for such saddles, 9 of the same cases give one, and ωB97M-V is off by a mean of 10 kJ/mol (6.3%), and most on Si2H6, whose saddle lies under its products. Its changes between like molecules are 83% off, and too few are clear for a verdict.", "from_the_separate_reactants_to_the_saddle_without_tunnelling": {"enthalpy_at_298_K_kJ_per_mol": {"ωB97M-V": 115.8, "PBE0-D3(BJ)": 104.1, "r²SCAN-D4": 85.4, "ωB97M(2)": 120.0}, "agreement": "The 4 values agree on its sign. They span 35 kJ/mol, or 30% of ωB97M-V's.", "its_parts_kJ_per_mol": {"ωB97M-V electronic energy": 126.0, "spin–orbit shift": 0.0, "PBE0-D3(BJ) zero-point energy": -5.1, "heating to 298 K": -5.1}, "PBE0-D3(BJ)_entropy_at_298_K_J_per_mol_K": -155, "ωB97M-V_Gibbs_energy_at_1_bar_kJ_per_mol": {"298 K": 162, "500 K": 194, "700 K": 225}, "D3(BJ)_dispersion's_part_of_PBE0's_value_kJ_per_mol": -5.7}, "saddle_in_PBE0-D3(BJ)": {"imaginary_wavenumber_cm⁻¹": 858, "breaking": [{"bond": "O–H", "length_Å": 1.321, "order": 0.33}, {"bond": "Ti–C", "length_Å": 3.512, "order": 0.04}], "forming": [{"bond": "C–H", "length_Å": 1.292, "order": 0.44}, {"bond": "Ti–O", "length_Å": 1.999, "order": 0.52}], "moving_hydrogen's_intrinsic_charge_e": 0.31, "centre's_intrinsic_charge_e": 1.53, "atoms_Å": "Ti 0.000 0.000 0.000; C 3.132 3.675 0.601; C 2.487 2.479 -0.043; C 1.816 2.510 -1.330; C 1.240 3.744 -1.924; C 1.742 1.222 -1.822; C 1.222 0.808 -3.161; C 2.441 0.342 -0.889; C 2.881 -1.061 -1.184; C 2.936 1.121 0.148; C 3.742 0.651 1.304; H 4.077 3.937 0.116; H 3.343 3.491 1.656; H 2.484 4.552 0.549; H 0.591 4.265 -1.214; H 0.650 3.531 -2.815; H 2.024 4.454 -2.207; H 0.690 -0.142 -3.117; H 2.044 0.692 -3.875; H 0.539 1.552 -3.572; H 2.365 -1.455 -2.056; H 3.954 -1.084 -1.396; H 2.699 -1.750 -0.356; H 4.769 1.030 1.251; H 3.789 -0.437 1.345; H 3.323 1.006 2.249; C -2.750 0.160 -1.041; O -1.669 0.639 -0.302; H -3.240 0.990 -1.560; H -3.486 -0.311 -0.381; H -2.427 -0.576 -1.785; C -0.052 -2.728 -1.276; O -0.050 -1.340 -1.219; H -1.004 -3.089 -1.680; H 0.088 -3.157 -0.277; H 0.749 -3.092 -1.928; C 0.017 -0.905 2.823; O 0.105 -1.060 1.439; H -0.987 -1.165 3.172; H 0.234 0.128 3.111; H 0.735 -1.572 3.311; O 0.307 1.651 1.084; H 1.401 2.216 0.605; H -0.449 2.238 1.006"}}, "rates": {"method": "Transition-state theory for this one path, with no tunnelling or recrossing, for a free precursor molecule in 100 Pa of the co-reactant. It's capped where the step or its reverse would outrun the collisions of hard spheres 5 Å across. Where the two bind by over about 90 kJ/mol, most of the precursor can be held as their complex, and reacts more slowly than this. It's the forward rate alone, in the high-pressure limit, so a small molecule at a reactor's pressure can be far slower, and a surface far faster. The rates aren't checked against measurements, and an error of 10 kJ/mol changes one 8-fold at 300 °C. The methods share their entropies, whose error can be tenfold too, and isn't in the spread.", "200 °C": {"log10_of_the_rate_per_s": {"ωB97M-V": -10.9, "PBE0-D3(BJ)": -9.6, "r²SCAN-D4": -7.6, "ωB97M(2)": -11.4}, "spread_across_methods_in_powers_of_ten": 3.8, "in_ωB97M-V": {"set_by": "the saddle", "ΔH_kJ_per_mol": 116, "log10_of_the_prefactor_of_exp(−ΔH/RT)_per_s": 1.9}}, "300 °C": {"log10_of_the_rate_per_s": {"ωB97M-V": -8.6, "PBE0-D3(BJ)": -7.5, "r²SCAN-D4": -5.8, "ωB97M(2)": -9.0}, "spread_across_methods_in_powers_of_ten": 3.1, "in_ωB97M-V": {"set_by": "the saddle", "ΔH_kJ_per_mol": 117, "log10_of_the_prefactor_of_exp(−ΔH/RT)_per_s": 2.0}}, "400 °C": {"log10_of_the_rate_per_s": {"ωB97M-V": -7.0, "PBE0-D3(BJ)": -6.1, "r²SCAN-D4": -4.6, "ωB97M(2)": -7.3}, "spread_across_methods_in_powers_of_ten": 2.7, "in_ωB97M-V": {"set_by": "the saddle", "ΔH_kJ_per_mol": 118, "log10_of_the_prefactor_of_exp(−ΔH/RT)_per_s": 2.2}}}, "species": [{"species": "Ti(C5Me5)(OMe)3", "name": "trimethoxo(pentamethylcyclopentadienyl)titanium", "formula": "C13H24O3Ti", "spin": "singlet", "starts_relaxed": {"by the learned potential": 32, "by DFT, until clearly higher": 2}, "in_PBE0-D3(BJ)": {"bonds_to_the_centre": [{"ligand": "C5Me5", "count": 1, "binds": "by 5 of its 5 possible donor atoms", "distances_Å": {"Ti–C": [2.358, 2.367, 2.377, 2.389, 2.402]}, "sum_of_those_bonds'_orders": 1.1, "ligand's_intrinsic_charge_e": -0.28}, {"ligand": "OMe", "count": 1, "distances_Å": {"Ti–O": 1.815}, "bond_order": 0.94, "relaxed_force_constant_N_per_m": 290, "ligand's_intrinsic_charge_e": -0.38}, {"ligand": "OMe", "count": 1, "distances_Å": {"Ti–O": 1.796}, "bond_order": 0.98, "relaxed_force_constant_N_per_m": 346, "ligand's_intrinsic_charge_e": -0.36}, {"ligand": "OMe", "count": 1, "distances_Å": {"Ti–O": 1.844}, "bond_order": 0.87, "relaxed_force_constant_N_per_m": 297, "ligand's_intrinsic_charge_e": -0.41}], "angles_degrees": {"C5Me5–Ti–O": [110, 118, 119], "O–Ti–O": [101, 103, 105]}, "centre's_charge_e": {"intrinsic": 1.42, "Bader": 2.17}, "dipole_moment_D": 1.41, "highest_filled_level_eV": -6.17, "orbital_gap_eV": 5.64, "zero_point_energy_kJ_per_mol": 913.7, "entropy_at_298_K_J_per_mol_K": 678, "strongest_harmonic_infrared_bands_[cm⁻¹,km/mol]": [[589, 265], [1166, 206], [1188, 282], [1223, 304], [2993, 322]], "atoms_Å": "Ti 0.000 0.000 0.000; C 2.021 2.386 1.408; C 1.768 1.617 0.161; C 0.890 2.023 -0.877; C 0.081 3.274 -0.857; C 0.945 1.048 -1.901; C 0.250 1.075 -3.219; C 1.834 0.025 -1.482; C 2.190 -1.175 -2.292; C 2.348 0.383 -0.209; C 3.350 -0.378 0.591; H 2.470 3.357 1.180; H 2.701 1.854 2.073; H 1.089 2.557 1.949; H -0.403 3.409 0.112; H -0.696 3.267 -1.620; H 0.711 4.151 -1.034; H -0.343 0.173 -3.385; H 0.977 1.146 -4.032; H -0.417 1.932 -3.302; H 1.314 -1.610 -2.777; H 2.900 -0.913 -3.083; H 2.654 -1.951 -1.684; H 4.346 0.061 0.487; H 3.416 -1.416 0.268; H 3.103 -0.379 1.654; C -2.618 0.800 -1.266; O -1.590 -0.046 -0.874; H -2.407 1.266 -2.235; H -2.780 1.600 -0.534; H -3.550 0.233 -1.364; C 0.925 -2.877 0.786; O 0.245 -1.716 0.469; H 0.214 -3.670 1.039; H 1.590 -2.729 1.644; H 1.531 -3.228 -0.058; C -1.503 0.325 2.389; O -0.498 0.841 1.563; H -2.451 0.210 1.850; H -1.668 1.004 3.231; H -1.227 -0.658 2.788"}}, {"species": "H2O", "name": "water", "formula": "H2O", "smiles": "O", "spin": "singlet"}, {"species": "Ti(OH)(OMe)3", "name": "hydroxotrimethoxotitanium", "formula": "C3H10O4Ti", "spin": "singlet", "starts_relaxed": {"by the learned potential": 32, "by DFT, until clearly higher": 3}, "in_PBE0-D3(BJ)": {"bonds_to_the_centre": [{"ligand": "OH", "count": 1, "distances_Å": {"Ti–O": 1.821}, "bond_order": 0.93, "relaxed_force_constant_N_per_m": 337, "ligand's_intrinsic_charge_e": -0.43}, {"ligand": "OMe", "count": 3, "distances_Å": {"Ti–O": 1.783}, "bond_order": 0.99, "relaxed_force_constant_N_per_m": 360, "ligand's_intrinsic_charge_e": -0.36}], "angles_degrees": {"O–Ti–O": [107, 108, 110, 111]}, "centre's_charge_e": {"intrinsic": 1.52, "Bader": 2.33}, "dipole_moment_D": 2.09, "highest_filled_level_eV": -7.87, "orbital_gap_eV": 7.12, "zero_point_energy_kJ_per_mol": 361.2, "entropy_at_298_K_J_per_mol_K": 497, "strongest_harmonic_infrared_bands_[cm⁻¹,km/mol]": [[657, 218], [742, 224], [1170, 304], [1192, 858], [3009, 273]], "atoms_Å": "Ti 0.000 0.000 0.000; O -0.150 -1.052 -1.479; H -0.060 -0.801 -2.397; C 0.502 -1.465 2.628; O -0.085 -1.054 1.435; H -0.152 -1.228 3.473; H 1.467 -0.973 2.787; H 0.664 -2.547 2.612; C -2.521 1.631 0.597; O -1.314 1.206 0.052; H -2.763 1.072 1.507; H -2.465 2.694 0.848; H -3.333 1.490 -0.123; C 2.112 2.179 0.011; O 1.534 0.913 -0.013; H 1.347 2.963 0.016; H 2.733 2.294 0.904; H 2.749 2.319 -0.868"}}, {"species": "C5Me5H", "name": "pentamethylcyclopentadiene", "formula": "C10H16", "smiles": "CC1=C(C)C(C)C(C)=C1C", "spin": "singlet"}], "run_times": ["search over shapes, conformers and spins, with the learned potential OrbMol-v2, 4 runs (3 to 41 atoms): 13 to 385 s each on 4 vCPUs (AMD EPYC).", "PBE0-D3(BJ) relaxations and vibrations, in the DFT code (41 atoms): 743 s on 16 vCPUs (AMD EPYC).", "single points in four functionals, with PBE0's charges and bond orders, in the DFT code, 2 runs (41 to 44 atoms): 327 to 494 s each on 16 vCPUs (AMD EPYC).", "PBE0-D3(BJ) relaxations and vibrations, in the DFT code (3 atoms): 7 s on 4 vCPUs (AMD EPYC).", "single points in four functionals, with PBE0's charges and bond orders, in the DFT code (3 atoms): 13 s on 4 vCPUs (AMD EPYC).", "PBE0-D3(BJ) relaxations and vibrations, in the DFT code, 2 runs (18 to 26 atoms): 76 to 399 s each on 8 vCPUs (AMD EPYC).", "single points in four functionals, with PBE0's charges and bond orders, in the DFT code, 2 runs (18 to 26 atoms): 93 to 111 s each on 8 vCPUs (AMD EPYC).", "CCSD(T) in a triple-zeta basis, and MP2 in a quadruple-zeta one, in the DFT code (41 atoms): 223 s on one H200.", "CCSD(T) in a triple-zeta basis, and MP2 in a quadruple-zeta one, in the DFT code (3 atoms): 3 s on 4 vCPUs (AMD EPYC).", "CCSD(T) in a triple-zeta basis, and MP2 in a quadruple-zeta one, in the DFT code (18 atoms): 495 s on 16 vCPUs (AMD EPYC).", "CCSD(T) in a triple-zeta basis, and MP2 in a quadruple-zeta one, in the DFT code (26 atoms): 394 s on 32 vCPUs (AMD EPYC).", "search for the saddle point, with the learned potential OrbMol-v2 (44 atoms): 2,467 s on 4 vCPUs (AMD EPYC).", "PBE0-D3(BJ) saddle search and vibrations, in the DFT code (44 atoms): 567 s on 16 vCPUs (AMD EPYC)."]}